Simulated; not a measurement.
{"formula": "MnCl4", "space_group": "P2/c", "property": "magnetocrystalline anisotropy and orbital moments", "method": {"name": "r²SCAN with spin–orbit coupling, in the projected form, by second variation", "program": "dft", "known_error": "On insulators with first-row d³ or high-spin d⁵ ions in our tests, it missed the measured anisotropy by up to 0.35 meV per magnetic atom. On eight of those in the DFT code, second variation missed by up to 0.13 meV, which was half of that crystal's measured value, and gave the wrong sign for one with a tiny anisotropy. r²SCAN has no unique form for spins that can tilt. On 60 random magnets with small cells, in the DFT code but with older PAW data and coarser k-meshes, the spin–orbit part in its multicollinear form, which we trust less, differed from the projected form's by a median of 21%, and had the other sign for 6. In the projected form, second variation came within 10% of self-consistent runs for 56 of the 58 of those that had both."}, "notes": ["The anisotropy is for 0 K, and includes the dipolar energy. We haven't tested the orbital moments against measurements.", "An element's sites are numbered as they come in the structure.", "The remaining notes are on the crystal's structure and ground state.", "In our tests on five chlorides and bromides, the gap in r²SCAN with a U was up to 1.5 eV too narrow.", "r²SCAN+U+rVV10 can choose the wrong magnetic order, or give one to a crystal that really has none."], "caution": "Some of these results are doubtful; see the notes after them.", "structure": {"cell": {"a": 5.944, "b": 6.913, "c": 5.868, "beta": 108.48}, "sites": [["Mn", "2e", 0, 0.1388, 0.25], ["Cl", "4g", 0.226, 0.115, 0.9975], ["Cl", "4g", 0.244, 0.354, 0.4665]], "relaxed_in": "r²SCAN+U+rVV10 (U = 1.7 eV on Mn)", "starting_structure": "a calculated one, made by putting other elements into a structure from the Materials Project or the Crystallography Open Database and relaxing it with the learned potential PET-OMat"}, "values": {"anisotropy_constant_MJ_per_m3": 0.063, "anisotropy_energy_meV_per_magnetic_atom": 0.045, "easy_axis": "[2 0 −3]", "hard_axis": "[1 0 0.82]", "direction_is_clear_of_the_known_error": false, "spin_magnetisation_T": 0.31, "orbital_moments_μB": {"spins along [2 0 −3]": {"Mn": 0.007}, "spins along b": {"Mn": 0.001}}}, "ground_state": {"method": "r²SCAN+U+rVV10", "program": "dft", "energy_above_hull_meV_per_atom": 67, "magnetic_order": "ferromagnetic"}, "notes_on_the_results": {"notes": ["Spin–orbit coupling is added to the collinear state by second variation. In r²SCAN the spin moments within atomic spheres are Mn 2.78, Cl1 −0.04 μB. This calculation leaves out the U, so its moments and gap differ from the ground state's. Without spin–orbit coupling, and on a rough k-mesh, the gap is about 1.0 eV.", "The easiest direction comes out as [2 0 −3]. Spins along b cost 0.045 meV per magnetic atom more, and along [1 0 0.82], the hardest, 0.125. The barrier between the first two is K = 0.063 MJ/m³. K is less than semilocal functionals usually miss by in an insulator, so which direction is easier isn't settled.", "In meV per magnetic atom, the energy along b less that along [2 0 −3] is made of +0.0370 from spin–orbit coupling in second variation and +0.0077 from the dipolar fields between the atoms (without a sample's shape). Half the change in each element's spin–orbit energy is Mn −0.0097, Cl +0.0454. That splits what two elements cause together equally between them, and would add up to the first part if second order were exact.", "Orbital moments are means over a site's atoms, projected on orthogonalised (Löwdin) atomic orbitals, in second variation, and positive where parallel to the atom's spin.", "The anisotropy field 2|K|/M would be 0.51 T and the hardness 0.92, but no field, magnetic hardness or energy product is given as a value, since K's sign isn't settled.", "The dipolar part is summed over the spin density of the run without spin–orbit coupling. It leaves out each atom's field on itself, taking an atom to be all the points that lie nearest to it. With touching spheres as the atoms, it would be +0.0084 meV per magnetic atom, in place of +0.0077.", "In its projected form, r²SCAN sees the spin density only along the direction that is being tested, so a tilt of the spins away from that direction has no exchange field.", "The finest k-mesh has 576 points, with a smearing of 0.05 eV. The directions are compared by their free energies at that smearing. The PAW data and the cutoff, of 528 eV, are the defaults of the DFT code."]}, "run_times": {"this_property": ["r²SCAN single point (10 atoms, 72 k-points, spin-polarised): 42 s on 4 vCPUs (Intel Xeon).", "NumPy and SciPy, dipolar sum over the spin density: 15 s on 4 vCPUs (Intel Xeon).", "r²SCAN single point with force-theorem magnetic anisotropy, continued from the converged state (10 atoms, 72 k-points, 576-point k-mesh for the non-self-consistent bands, spin-polarised): 3.5 min on 4 vCPUs (Intel Xeon).", "Together these used 18 vCPU-minutes."]}}